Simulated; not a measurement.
{"formula": "In2O3", "space_group": "Ia-3", "property": "a dopant's or impurity's charge states, levels and formation energy", "of": {"defect": "Br on O's site"}, "series": ["Guests on O's site in In2O3 (Ia-3)", "Br on O's site in different crystals"], "results": {"r²SCAN": {"method": {"name": "r²SCAN supercell at one k-point, searched from several starting structures in PBEsol, with more supplied afterwards, corrected for its size, and set against HSE06's band edges, with the energies of the states that are stable or nearly so from a larger supercell of 160 atoms", "program": "VASP 6.6.1 for the supercells and the alignment of the band edges, and our DFT code for the host's permittivities, gap in HSE06 and competing phases, with our own scripts for the search, the relaxations and the size correction", "known_error": "As it's run here, 16 levels of single donors were 0.12 eV from measured ones on average, or 39% of their mean depth. It gave no value for 4 more, which may be the harder ones. The tests of the method as it's run here weren't blind: the calculation, and our rules for which values count, were refined after results on those cases had been seen, though nothing was fitted to them. With earlier builds and no larger supercell, a blind test missed our pass mark on 20 donors, whose depths were 0.15 eV from measured ones on average (75% of the mean depth). Formation energies were checked only for 8 interstitial 3d metals in Si, and were 0.43 eV (16%) from measured ones on average, and mostly too low.", "formation_energies": "They are VASP's, all lowered by 0.17 eV, which is our DFT code's difference from it on single points at a charge of +1, each with its own elements. That is because VASP's PAW files here are lighter."}, "values": {"host_band_gap_in_HSE06_eV": 2.6, "stable_charges": [3, 2, 1, 0], "further_charges_may_be_stable": true, "transition_levels": [{"charges": "+3/+2", "above_valence_band_eV": 0.15, "below_conduction_band_eV": 2.46}, {"charges": "+2/+1", "above_valence_band_eV": 0.49, "below_conduction_band_eV": 2.12}, {"charges": "+1/0", "rests_on": "a hydrogen-like model with r²SCAN's band mass", "above_valence_band_eV": 2.58, "below_conduction_band_eV": 0.03, "kind": "shallow donor"}], "formation_energy_with_fermi_level_at_valence_band_top_eV": {"+3": -0.66, "+2": -0.51, "+1": -0.02, "0": 2.56}, "formation_energy_with_fermi_level_in_mid_gap_eV": 1.28, "growth_for_these_energies": {"favours_the_defect": "most", "chemical_potentials_from_elements_at_0_K_eV": {"Br": -1.37, "O": -2.98}, "in_equilibrium_with": ["solid In₂Br₃ from the Materials Project"]}, "unpaired_electrons": {"+3": 0, "+2": 1, "+1": 0}, "capture_of_a_carrier": {"charge_before": 2, "captures": "electron", "zero_phonon_line_eV": 2.12, "relaxation_energy_eV": 1.05, "mean_phonon_energy_meV": 42, "huang_rhys_factor": 25.0, "classical_barrier_to_nonradiative_capture_eV": 0.27, "emission_peak_if_radiative_eV": 1.07, "emission_width_at_300_K_eV": 0.6}}, "bader_charges": {"method": "Bader's partition of r²SCAN's density in our DFT code, on VASP's structures and spins, in units of e. They are usually much smaller than formal charges.", "by_the_cell's_charge": {"+3": {"guest": 0.19, "atom_that_it_replaces": -1.3, "nearest_neighbours": [{"element": "O", "count": 1, "mean_charge": -0.94, "in_the_perfect_crystal": -1.3}]}, "+2": {"guest": -0.39, "atom_that_it_replaces": -1.3, "nearest_neighbours": [{"element": "In", "count": 3, "mean_charge": 1.9, "in_the_perfect_crystal": 1.96}, {"element": "O", "count": 2, "mean_charge": -1.14, "in_the_perfect_crystal": -1.3}]}, "+1": {"guest": -0.52, "atom_that_it_replaces": -1.3, "nearest_neighbours": [{"element": "In", "count": 4, "mean_charge": 1.9, "in_the_perfect_crystal": 1.96}, {"element": "O", "count": 3, "mean_charge": -1.3, "in_the_perfect_crystal": -1.3}]}}}, "second_code": {"method": "Our DFT code repeated the stable states in r²SCAN as single points on VASP's structures and spins, with its own PAW files and its own energies of the elements. It then searched each for a lower electronic state, with the spin free and the atoms held. The structures, the band edges, any change in a larger supercell and any hydrogen-like estimate are taken from the first calculation, so those aren't checked.", "levels_above_valence_band": {"(+3/+2)": {"VASP_eV": 0.15, "dft_eV": 0.2, "difference_as_percent_of_the_gap": 2.1}, "(+2/+1)": {"VASP_eV": 0.49, "dft_eV": 0.51, "difference_as_percent_of_the_gap": 1.0}}, "formation_energy_from_the_elements_in_mid_gap": {"VASP_eV": 3.07, "dft_eV": 2.9, "difference_as_percent": -5.6}, "search_by_charge": {"+3": "It found no state more than 0.05 eV lower.", "+2": "It found no state more than 0.05 eV lower.", "+1": "It found no state more than 0.05 eV lower."}}, "g0w0": {"method": "Our DFT code ran G₀W₀ from r²SCAN, without spin–orbit coupling, on the host's own cell, with a k-mesh of 2×2×2, and on the defect's closed shells, with the supercell's 80 sites and one k-point. A closed shell's quasiparticle gives the level with the atoms held, and our own code corrects that for the cell's size, taking its charge as a point. VASP's energy of the relaxation that follows is added where an electron leaves, and subtracted where one arrives. A level that takes several electrons at once is the mean of its steps. These levels weren't converged in the cell's size or checked against measurements, and a d or f level can depend strongly on the functional from which G₀W₀ starts.", "host's_gap_eV": 2.88, "levels": {"(+3/+2)": {"r²SCAN's_level_as_percent_of_HSE06's_gap": 6, "G₀W₀'s_level_above_its_valence_band_eV": 0.21, "as_percent_of_its_gap": 7, "steps": [{"from_charge": 3, "to_charge": 2, "G₀W₀'s_level_with_the_atoms_held_eV": 2.18, "r²SCAN's_relaxation_energy_eV": 1.9, "change_in_a_larger_supercell_eV": -0.08}]}, "(+2/+1)": {"r²SCAN's_level_as_percent_of_HSE06's_gap": 19, "no_value_in_G₀W₀": "Some of the charge went to a band."}}}}, "HSE06": {"method": {"name": "HSE06 supercell at one k-point, with the atoms relaxed from where r²SCAN left them after a search in PBEsol, and from the structures that were supplied afterwards, and corrected for its size, with r²SCAN's changes of energy in a larger supercell of 160 atoms", "program": "Our DFT code, after the semilocal runs in VASP 6.6.1, with our own scripts for the search, the relaxations and the size correction", "known_error": "As it's run here, 19 levels of single donors were 0.10 eV from measured ones on average, or 32% of their mean depth. It gave no value for 1 more, which may be the harder ones. The tests of the method as it's run here weren't blind: the calculation, and our rules for which values count, were refined after results on those cases had been seen, though nothing was fitted to them. With an earlier build of VASP, no larger supercell and the atoms held, a blind test missed our pass mark on 20 donors, whose depths were 0.13 eV from measured ones on average (59% of the mean depth)."}, "values": {"host_band_gap_eV": 2.61, "stable_charges": [3, 2, 1, 0], "further_charges_may_be_stable": true, "transition_levels": [{"charges": "+3/+2", "above_valence_band_eV": 0.32, "below_conduction_band_eV": 2.29}, {"charges": "+2/+1", "above_valence_band_eV": 0.39, "below_conduction_band_eV": 2.21}, {"charges": "+1/0", "rests_on": "a hydrogen-like model with r²SCAN's band mass", "above_valence_band_eV": 2.58, "below_conduction_band_eV": 0.03, "kind": "shallow donor"}], "capture_of_a_carrier": {"charge_before": 2, "captures": "electron", "zero_phonon_line_eV": 2.21, "relaxation_energy_eV": 1.22, "mean_phonon_energy_meV": 43, "huang_rhys_factor": 28.6, "classical_barrier_to_nonradiative_capture_eV": 0.2, "emission_peak_if_radiative_eV": 0.99, "emission_width_at_300_K_eV": 0.65}}}, "DD-RSH-CAM": {"method": {"name": "DD-RSH-CAM supercell at one k-point, with the atoms relaxed from where r²SCAN left them after a search in PBEsol, and from the structures that were supplied afterwards, and corrected for its size, with r²SCAN's changes of energy in a larger supercell of 160 atoms", "program": "Our DFT code, after the semilocal runs in VASP 6.6.1, with our own scripts for the search, the relaxations and the size correction", "known_error": "As it's run here, 20 levels of single donors were 0.15 eV from measured ones on average, or 50% of their mean depth, and mostly too deep. The tests of the method as it's run here weren't blind: the calculation, and our rules for which values count, were refined after results on those cases had been seen, though nothing was fitted to them. With an earlier build of VASP, no larger supercell and the atoms held, a blind test missed our pass mark on 17 donors, whose depths were 0.19 eV from measured ones on average (79% of the mean depth)."}, "values": {"host_band_gap_eV": 3.68, "stable_charges": [3, 2, 1, 0], "further_charges_may_be_stable": true, "transition_levels": [{"charges": "+3/+2", "above_valence_band_eV": 0.95, "below_conduction_band_eV": 2.72}, {"charges": "+2/+1", "above_valence_band_eV": 1.37, "below_conduction_band_eV": 2.3}, {"charges": "+1/0", "rests_on": "a hydrogen-like model with r²SCAN's band mass", "above_valence_band_eV": 3.65, "below_conduction_band_eV": 0.03, "kind": "shallow donor"}], "capture_of_a_carrier": {"charge_before": 2, "captures": "electron", "zero_phonon_line_eV": 2.3, "relaxation_energy_eV": 1.38, "mean_phonon_energy_meV": 42, "huang_rhys_factor": 32.6, "classical_barrier_to_nonradiative_capture_eV": 0.16, "emission_peak_if_radiative_eV": 0.92, "emission_width_at_300_K_eV": 0.69}}}}, "agreement": "The functionals r²SCAN, HSE06 and DD-RSH-CAM agree that this defect can turn positive (a donor level), and that it is stable at a charge of +3, +2, +1 and 0. A level counts here however deep it is, and needn't dope the crystal. Further charges may be stable in each. Of the levels that can be compared, (+2/+1) differs most: r²SCAN, HSE06 and DD-RSH-CAM put it 19%, 15% and 37% of the way up their gaps, and differ by 22% of the gap. These results aren't independent: they share the structures that were supplied, the hybrids otherwise start from r²SCAN's structures and spins, or from each other's, and try no other charge, and r²SCAN takes HSE06's band edges.", "formation_energy_from_the_elements_in_mid_gap": {"about": "The guest comes from its element at 0 K, and any atom that it replaces returns to its own, so no compound limits their chemical potentials. The Fermi level is in the middle of HSE06's gap, and each method has its own lowest charge there. The elements have r²SCAN's structures and magnetic orders in each method, but for weak moments and moves worth under 0.05 eV, and any change that r²SCAN found in a larger supercell is added in each. Unless it's noted otherwise, the r²SCAN and rev-vdW-DF2 values are VASP's, shifted by our DFT code's difference from it on single points in r²SCAN. The HSE06 value comes from the same code and supercells as its levels, with no dispersion forces. The rev-vdW-DF2 value comes from single points in VASP on r²SCAN's structures and spins, at each charge within 0.5 eV of the lowest in r²SCAN. HSE06's and rev-vdW-DF2's formation energies haven't been checked against measurements.", "r²SCAN": {"program": "VASP, shifted towards our DFT code", "charge": 1, "energy_eV": 2.9}, "HSE06": {"program": "our DFT code", "charge": 1, "energy_eV": 2.68, "by_charge_with_fermi_level_at_valence_band_top_eV": {"+3": 0.67, "+2": 0.99, "+1": 1.38}}, "rev-vdW-DF2": {"program": "VASP, shifted towards our DFT code", "charge": 1, "energy_eV": 3.0}, "agreement": {"on_the_sign": "they agree", "spread_eV": 0.32, "spread_as_percent_of_the_mean_size": 11}}, "explaining_quantities": {"about": "These are for the first supercell, and the charges that came out stable, except those whose energy is only an estimate. Each functional relaxes from the last one's structure, and stops once it's predicted to gain under 8 meV more (16 in r²SCAN, after its first step), so distances may be a few hundredths of an Å off its own minimum, or still the last one's. One k-point can split bonds that should be equal, by as much as 6% for a soft centre in a narrow gap, and so a splitting of that size doesn't show a real distortion. A guest's move off its site may be false too. Orbitals are Kohn–Sham ones at the supercell's one k-point, which misses the band edges, and count from that functional's own valence-band top with no correction for the cell's charge, so they aren't transition levels. The nearest atoms needn't all be bonded.", "host_band_edges_on_r²SCAN's_structure_with_the_mean_potentials_aligned": {"r²SCAN": {"valence_band_top_eV": 0.0, "conduction_band_bottom_eV": 1.66}, "HSE06": {"valence_band_top_eV": -0.75, "conduction_band_bottom_eV": 1.85}}, "host_static_permittivity_in_r²SCAN_principal_values": [10.5, 10.5, 10.5], "r²SCAN": {"moments_and_shares": "within VASP's atomic spheres", "nearest_atoms_of_the_replaced_atom_Å": {"In": [2.14, 2.18, 2.21, 2.23]}, "by_charge": {"+3": {"nearest_atoms_Å": {"O": [1.82], "In": [2.57, 2.8, 2.84]}, "guest_off_its_site_Å": 0.96, "largest_move_of_a_host_atom_Å": 0.87, "the_cell's_moment_μB": 0, "highest_filled_orbital": {"eV": -0.09, "percent_on_the_guest": 0}, "lowest_empty_orbital": {"eV": 1.53, "percent_on_the_guest": 35}}, "+2": {"nearest_atoms_Å": {"O": [2.39, 2.88], "In": [2.48, 2.63, 2.64, 2.95]}, "guest_off_its_site_Å": 0.66, "largest_move_of_a_host_atom_Å": 0.57, "the_cell's_moment_μB": 1, "moment_on_the_guest_μB": 0.17, "highest_filled_orbital": {"eV": -0.09, "percent_on_the_guest": 0}, "lowest_empty_orbital": {"eV": 0.75, "percent_on_the_guest": 20}}, "+1": {"nearest_atoms_Å": {"In": [2.46, 2.55, 2.58, 2.7], "O": [2.72, 2.86, 2.99, 3.03]}, "guest_off_its_site_Å": 0.38, "largest_move_of_a_host_atom_Å": 0.43, "the_cell's_moment_μB": 0, "highest_filled_orbital": {"eV": 0.05, "percent_on_the_guest": 10}, "lowest_empty_orbital": {"eV": 2.56, "percent_on_the_guest": 1}}}}, "HSE06": {"moments_and_shares": "Hirshfeld's and Voronoi's, in our DFT code", "nearest_atoms_of_the_replaced_atom_Å": {"In": [2.14, 2.18, 2.21, 2.23]}, "by_charge": {"+3": {"nearest_atoms_Å": {"O": [1.78], "In": [2.57, 2.8, 2.85]}, "guest_off_its_site_Å": 0.99, "largest_move_of_a_host_atom_Å": 0.88, "the_cell's_moment_μB": 0, "highest_filled_orbital": {"eV": -0.1, "percent_on_the_guest": 0}, "lowest_empty_orbital": {"eV": 2.92, "percent_on_the_guest": 36}}, "+2": {"nearest_atoms_Å": {"O": [2.36, 2.88], "In": [2.47, 2.64, 2.65]}, "guest_off_its_site_Å": 0.67, "largest_move_of_a_host_atom_Å": 0.58, "the_cell's_moment_μB": 1, "moment_on_the_guest_μB": 0.2, "highest_filled_orbital": {"eV": -0.09, "percent_on_the_guest": 0}, "lowest_empty_orbital": {"eV": 2.04, "percent_on_the_guest": 20}}, "+1": {"nearest_atoms_Å": {"In": [2.46, 2.55, 2.58, 2.7], "O": [2.72, 2.85, 2.98, 3.03]}, "guest_off_its_site_Å": 0.38, "largest_move_of_a_host_atom_Å": 0.44, "the_cell's_moment_μB": 0, "highest_filled_orbital": {"eV": 0.08, "percent_on_the_guest": 13}, "lowest_empty_orbital": {"eV": 3.51, "percent_on_the_guest": 1}}}}, "DD-RSH-CAM": {"moments_and_shares": "Hirshfeld's and Voronoi's, in our DFT code", "nearest_atoms_of_the_replaced_atom_Å": {"In": [2.14, 2.18, 2.21, 2.22]}, "by_charge": {"+3": {"nearest_atoms_Å": {"O": [1.75], "In": [2.56, 2.82, 2.86]}, "guest_off_its_site_Å": 1.02, "largest_move_of_a_host_atom_Å": 0.88, "the_cell's_moment_μB": 0, "highest_filled_orbital": {"eV": -0.09, "percent_on_the_guest": 0}, "lowest_empty_orbital": {"eV": 4.36, "percent_on_the_guest": 34}}, "+2": {"nearest_atoms_Å": {"O": [2.4, 2.88], "In": [2.47, 2.63, 2.65, 2.97]}, "guest_off_its_site_Å": 0.67, "largest_move_of_a_host_atom_Å": 0.59, "the_cell's_moment_μB": 1, "moment_on_the_guest_μB": 0.14, "highest_filled_orbital": {"eV": -0.08, "percent_on_the_guest": 1}, "lowest_empty_orbital": {"eV": 3.96, "percent_on_the_guest": 14}}, "+1": {"nearest_atoms_Å": {"In": [2.46, 2.55, 2.58, 2.71], "O": [2.73, 2.85, 2.98, 3.03]}, "guest_off_its_site_Å": 0.38, "largest_move_of_a_host_atom_Å": 0.44, "the_cell's_moment_μB": 0, "highest_filled_orbital": {"eV": 0.12, "percent_on_the_guest": 16}, "lowest_empty_orbital": {"eV": 4.61, "percent_on_the_guest": 1}}}}}, "structure": {"host": {"relaxed_in": "r²SCAN", "relaxed_by": "our DFT code", "cell": {"a": 10.157}, "sites": [["In", "8a", 0, 0, 0], ["In", "24d", 0.2839, 0, 0.25], ["O", "48e", 0.0954, 0.1401, 0.6322]], "starting_structure": "a measured one from the Crystallography Open Database"}, "defect_in_r²SCAN": {"supercell_vectors_Å": [[0.0, 0.0, -10.157], [0.0, 10.157, 0.0], [10.157, 0.0, 0.0]], "the_16_nearest_atoms_from_the_guest_by_charge_Å": {"+3": [["O", -1.3, 1.27, -0.05], ["In", -0.46, 0.33, 2.51], ["In", 2.35, 0.14, -1.52], ["In", -0.46, -2.41, -1.44], ["O", 0.99, 1.57, -2.31], ["O", 0.94, -1.22, -2.6], ["O", -1.86, -0.94, -2.28], ["O", 1.1, -0.99, 2.89], ["In", 1.85, -2.34, 1.36], ["O", 0.91, 1.94, 2.47], ["O", 3.07, -1.16, 0.11], ["In", -0.46, 2.97, -1.38], ["O", -1.81, -1.3, 2.47], ["In", -3.09, 0.57, -1.38], ["In", -0.44, 0.31, -3.51], ["O", 0.97, -3.46, -0.26]], "+2": [["O", -1.62, 1.74, 0.19], ["In", -0.69, 0.69, 2.28], ["In", -0.61, -2.15, -1.38], ["In", 2.19, 0.39, -1.42], ["O", 0.79, -0.97, -2.59], ["In", 1.65, -1.99, 1.42], ["O", 0.86, 1.83, -2.2], ["O", -2.03, -0.67, -2.19], ["O", 0.85, -0.63, 2.95], ["O", 3.02, -0.92, 0.19], ["O", 0.82, -3.21, -0.19], ["O", -1.98, -0.98, 2.55], ["In", -0.61, 3.18, -1.21], ["O", 0.73, 2.24, 2.57], ["In", -0.6, 0.58, -3.39], ["O", -1.94, -2.92, 0.22]], "+1": [["In", -0.92, 1.01, 2.04], ["In", -0.76, -1.96, -1.45], ["In", 2.05, 0.59, -1.46], ["In", 1.51, -1.77, 1.38], ["O", -1.8, 2.03, 0.27], ["O", 0.64, -0.76, -2.68], ["O", 0.64, -0.36, 2.9], ["O", 2.94, -0.73, 0.16], ["O", 0.68, 2.04, -2.21], ["O", 0.67, -3.04, -0.24], ["O", -2.18, -0.44, -2.2], ["O", -2.14, -0.71, 2.5], ["O", -2.09, -2.67, 0.17], ["O", 2.91, 2.05, -0.24], ["In", -0.77, 0.81, -3.4], ["O", 0.56, 2.47, 2.54]]}}}, "notes": {"on all the methods": ["Charges from +3 to −1 were calculated, in a supercell of 80 atoms whose images lie 10.2 Å apart. There, at one mean-value k-point, away from Γ, VASP relaxed 18 defect structures with PBEsol, and then, with r²SCAN, the best at each charge that the defect held. A relaxation stops, often at its first step in the second functional, once it is predicted to gain under 4 meV more in the first or 8 meV in the second (16 after its first step), and that gain is counted. One that runs out of steps may have up to 50 meV left. The size correction (after Kumagai and Oba) uses a static permittivity of 10.5. Of the structures in PBEsol, 4 began from random distortions, at a charge of +1. Where PBEsol left other forms near the best there, the lowest few were relaxed in r²SCAN too. That stage found no clearly lower state that is counted. After all that, two more structures were supplied, since other runs of ours suggested a lower state or a further stable charge. At +3 and +2 there were two from a separate search of ours for the same defect, in r²SCAN and HSE06, whose moves of the atoms were copied from a wider supercell. Each was relaxed in r²SCAN in the first supercell and, if it was sound there, in the larger one, which decides. At +3 and +2 it gave the only state that the defect holds by itself in r²SCAN. This study's search in PBEsol hadn't reached +3 and +2. No such find was supplied at other charges, whose changes in the larger supercell stay as they were.", "Only the nearest neighbours are listed, so longer bonds may be left out.", "Every value leaves out spin–orbit coupling, which in r²SCAN hardly changes the host's gap.", "The host was relaxed with its symmetry kept. On a coarser k-mesh that both codes took, VASP's gap with the supercell's PAW files differs from our DFT code's in HSE06 by +0.003 eV (+0.1%), and in DD-RSH-CAM by −0.003 eV (−0.1%).", "DD-RSH-CAM's share of exact exchange comes from the electronic permittivity in r²SCAN, and wasn't made self-consistent. Fitted to the screening in the random-phase approximation on r²SCAN's bands, its inverse range is 1.40 Å⁻¹.", "The search can still miss a lower structure. In 91 settled defects of a random sample, twelve further random starting structures at each charge that they held lowered the least energy at some Fermi level by over 0.1 eV in 11, in r²SCAN's first supercell. The median of those falls was 0.4 eV (17% of the gap), and the largest 1.9 eV. Counting unstable charges too, 27 of 424 states fell by over 0.1 eV. This record's values include no such further random structures.", "To scale any error here, 0.1 eV is 3.8% of this crystal's gap in HSE06. The tests and other runs of ours that the methods' notes cite mostly used earlier builds of the programs."], "on r²SCAN": ["Aligned by the mean electrostatic potential, HSE06's valence-band top lies 0.75 eV below r²SCAN's, and its conduction-band bottom 0.19 eV above r²SCAN's, whose gap is 1.66 eV with the supercell's settings. Unless it is said below, a deep level stays put while those edges move, so its depth changes by that edge's shift.", "With r²SCAN, VASP also relaxed the states that are stable or nearly so in a larger supercell, of 160 atoms whose images lie 14.4 Å apart, and corrected them likewise. That changed their energies by +0.09 eV at +3, +0.01 eV at +2 and −0.03 eV at +1. The results include those changes, while the structures and the relaxation that follows a capture are the first cell's. Any other charge takes the change of the nearest one that was repeated. Counting from the valence-band top, the first cell alone gave (+3/+2) at 0.23 eV; (+2/+1) at 0.53 eV; (+1/0) shallow, about 0.026 eV from the conduction-band bottom by a hydrogen-like model.", "The level (+1/0) is shallow: no deeper state of its electron was found by a search that began in PBEsol, and a hydrogen-like model with a calculated band mass of 0.21 free-electron masses binds it by roughly 0.026 eV.", "At a charge of +1, it has 4 In at 2.46 to 2.70 Å and 3 O at 2.72 to 2.99 Å, where O had 4 In at 2.14 to 2.23 Å and 2 O at 2.82 Å, and lies 0.4 Å off the site. At a charge of +2, with one unpaired electron and 54% of the atoms' spin on one O, it has 2 O at 2.39 to 2.88 Å and 3 In at 2.48 to 2.64 Å, where O had 4 In at 2.14 to 2.23 Å and 1 O at 2.83 Å (of which 1 In is now 2.95 Å away), and lies 0.7 Å off the site. At a charge of +3, it has 1 O at 1.82 Å, where O had 4 In at 2.14 to 2.23 Å (of which 4 In are now 2.57 to 3.27 Å away), and lies 1.0 Å off the site, and one In atom has moved 0.9 Å away from the defect's site.", "At a charge of +2 the defect can capture an electron from the conduction-band bottom, which frees 2.12 eV. The atoms then move, by 4.2 amu^½ Å in mass-weighted distance, and give 1.05 eV to phonons, so the emission peaks at 1.07 eV. Of that relaxation, 0.22 eV is the correction for the cell's size, mostly for the ions' polarisation beyond it. The motion and its forces are only those within the cell. By the forces that set off that motion, the phonons' mean energy is 42 meV, and so the Huang–Rhys factor is 25. That makes the band 0.49 eV wide at half its height in the cold, and 0.60 eV at 300 K. The two states' parabolas cross 0.27 eV up, which is the classical barrier to capture without light. Any error in HSE06's gap passes into these energies. Stiff modes rule the phonons' mean energy, so the Huang–Rhys factor is a lower bound. In our tests of an earlier version of this method in GaN, emission peaks were 0.15 to 0.9 eV too low, or 4 to 26% of its gap.", "That near the valence-band top, and at so high a charge, (+3/+2) may not lie in the gap at all, given the error of the correction for the cell's size. The study stops at a charge of +3, though the defect may have more electrons to lose. So a level may be missing, and the formation energy too high where the Fermi level is low. At a charge of −1 the extra electrons spread widely from each of the search's usual starting structures that settled in PBEsol, whose conduction band lies too low. So four distorted starting structures were relaxed again at a k-point where that band lies 1.64 eV higher. None gave a settled structure with those electrons localised in the gap. A DX centre isn't ruled out.", "Br₂ and O₂ are taken as no richer than at 1000 K and 1 bar, and all else is at 0 K. With the Fermi level less than 0.25 eV above the valence-band top its energy is below zero, so it would form until it had pushed the Fermi level back.", "The size correction reaches 1.9 eV in the first supercell, so the energy at a charge of +3 is less sure. The level (+3/+2) lies inside r²SCAN's own valence band, and would leave the gap if it moved with that edge to HSE06's. The level (+2/+1) lies inside r²SCAN's own valence band, and would leave the gap if it moved with that edge to HSE06's. By this method, the last hole at a charge of +3 is bound hardly more deeply, if at all, than one that traps itself in the perfect crystal, which gains 0.34 eV with its self-interaction avoided. So it may belong or pass to the host, and that charge may not be stable. HSE06 often makes so wide a gap too narrow, by a few tenths of an eV or, in the widest, by over 2 eV, so levels may lie further from one edge or both than is given, and one just inside the true gap may be missed. The edges' error also passes into the formation energies of charged states, and of those with a shallow or localised carrier.", "The chemical potentials rest on energies at 0 K in r²SCAN, by our DFT code, of the elements, the host and any competing phases, each relaxed within its symmetry and searched for lower magnetic states in small cells. Those phases were picked from lists of known and predicted crystals by earlier calculations and learned potentials' estimates, so one may have been missed. Unmeasured cells that seem to be only the host with a little of the guest weren't counted.", "The formation energy depends only on the difference between the two chemical potentials, and other pairs may give the same.", "The potentials depend on a compound of which our lists have no measured structure. If it isn't really so stable, the defect would usually cost less."], "on HSE06": ["Our DFT code then relaxed the perfect cell and four of the defect's structures in HSE06, on the same lattice. The perfect cell's atoms hardly moved. The valence-band top and the gap of 2.61 eV are HSE06's by our DFT code for the crystal's own cell, whose atoms were relaxed likewise, but on a k-mesh and with its symmetry kept. That hardly changed the gap.", "At each structure's end our DFT code searched for a lower electronic state, with the net spin free. The atoms were held in that search, so it can miss a state that is lower only once they have moved. For the states that count it found none more than 0.03 eV lower.", "Last, this hybrid relaxed the defect straight from each supplied structure. At +3 and +2 that gave the state that counts, whose gain on relaxing is from there.", "With r²SCAN, VASP also relaxed the states that are stable or nearly so in a larger supercell, of 160 atoms whose images lie 14.4 Å apart, and corrected them likewise. That changed their energies by +0.09 eV at +3, +0.01 eV at +2 and −0.03 eV at +1. HSE06 wasn't run in that cell, and its energies at those charges are given the same changes. Any other charge takes the change of the nearest one that was repeated.", "As the Fermi level rises through the gap, the defect's charge goes from +3 to +2, then +1, then 0. (+3/+2) lies 0.32 eV above the valence-band top and 2.29 eV below the conduction-band bottom. (+2/+1) lies 0.39 eV above the valence-band top and 2.21 eV below the conduction-band bottom. (+1/0) is shallow: no deeper state of its electron was found, and a hydrogen-like model with a calculated band mass of 0.21 free-electron masses binds it by roughly 0.026 eV. No negative state was found to be stable in the gap.", "Counting from the valence-band top, the study from r²SCAN's energies, in the same gap, has (+3/+2) at 0.15 eV; (+2/+1) at 0.49 eV; (+1/0) shallow, about 0.026 eV from the conduction-band bottom by a hydrogen-like model.", "At a charge of +1, it has 4 In at 2.46 to 2.70 Å and 3 O at 2.72 to 2.98 Å, where O had 4 In at 2.14 to 2.23 Å and 2 O at 2.81 Å, and lies 0.4 Å off the site. At a charge of +2, with one unpaired electron and 60% of the atoms' spin on one O, it has 2 O at 2.36 to 2.88 Å and 3 In at 2.47 to 2.65 Å, where O had 4 In at 2.14 to 2.23 Å and 1 O at 2.83 Å (of which 1 In is now 2.98 Å away), and lies 0.7 Å off the site. At a charge of +3, it has 1 O at 1.78 Å, where O had 4 In at 2.14 to 2.23 Å (of which 4 In are now 2.57 to 3.30 Å away), and lies 1.0 Å off the site, and one In atom has moved 0.9 Å away from the defect's site.", "In HSE06 some of the charge is in a band at a charge of 0, so that state is left out.", "The defect's own relaxation in HSE06 gained 0.02 eV at +3, 0.01 eV at +2 and 0.01 eV at +1.", "At a charge of +2 the defect can capture an electron from the conduction-band bottom, which frees 2.21 eV. The atoms then move, by 4.5 amu^½ Å in mass-weighted distance, and give 1.22 eV to phonons, so the emission peaks at 0.99 eV. Of that relaxation, 0.22 eV is the correction for the cell's size, mostly for the ions' polarisation beyond it. The motion and its forces are only those within the cell. By the forces that set off that motion, the phonons' mean energy is 43 meV, and so the Huang–Rhys factor is 29. That makes the band 0.54 eV wide at half its height in the cold, and 0.65 eV at 300 K. The two states' parabolas cross 0.20 eV up, which is the classical barrier to capture without light. Any error in HSE06's gap passes into these energies. Stiff modes rule the phonons' mean energy, so the Huang–Rhys factor is a lower bound. This hybrid's light, as it's calculated here, wasn't checked against measurement.", "The study stops at a charge of +3, though the defect may have more electrons to lose. So a level may be missing where the Fermi level is low. At a charge of −1 the extra electrons spread widely from each of the search's usual starting structures that settled in PBEsol, whose conduction band lies too low. So four distorted starting structures were relaxed again at a k-point where that band lies 1.64 eV higher. None gave a settled structure with those electrons localised in the gap. A DX centre isn't ruled out.", "These further numbers aren't settled. A state at a charge of 0 isn't counted, since some of the charge is in a band. If it is counted, then by HSE06's own states, at +3, +2, +1 and 0, (+1/0) lies 0.65 eV inside the conduction band. The energy of so spread an electron depends on the cell. At its one k-point, the perfect crystal's lowest empty level lies 0.93 eV above the conduction-band bottom, and the electron gains up to 0.12 eV by exchange with itself.", "A shallow level's depth isn't the hybrid's own, since the model takes the mass and permittivity that the study in r²SCAN used. The charge +2 is stable by only 0.04 eV, which is within this method's error, so it may not be stable at all. In the study in r²SCAN, the last hole at a charge of +3 is bound hardly more deeply, if at all, than one that traps itself in the perfect crystal, which gains 0.34 eV with its self-interaction avoided. So it may belong or pass to the host, and that charge may not be stable. HSE06 often makes so wide a gap too narrow, by a few tenths of an eV or, in the widest, by over 2 eV, so levels may lie further from one edge or both than is given, and one just inside the true gap may be missed.", "The search can miss holes that are trapped on separate anions, and the hybrid was given a further start for them only where its notes say so, on one choice of atoms. So a state with several holes may lie lower than any here, by some tenths of an eV or more, which would move or add levels on the valence band's side."], "on DD-RSH-CAM": ["Our DFT code then relaxed the perfect cell and four of the defect's structures in DD-RSH-CAM, on the same lattice. The perfect cell's atoms moved by up to 0.01 Å, which gained 0.03 eV, and the defect's structures were given the same moves beforehand. The valence-band top and the gap of 3.68 eV are DD-RSH-CAM's by our DFT code for the crystal's own cell, whose atoms were relaxed likewise, but on a k-mesh and with its symmetry kept. That hardly changed the gap. DD-RSH-CAM's share of exact exchange falls from 100% at short range to 23% at long range, which is the inverse of the crystal's electronic permittivity, and is half way between at 0.3 Å.", "At each structure's end our DFT code searched for a lower electronic state, with the net spin free. The atoms were held in that search, so it can miss a state that is lower only once they have moved. For the states that count it found none more than 0.03 eV lower.", "Last, this hybrid relaxed the defect straight from each supplied structure. At +3 and +2 that gave the state that counts, whose gain on relaxing is from there.", "With r²SCAN, VASP also relaxed the states that are stable or nearly so in a larger supercell, of 160 atoms whose images lie 14.4 Å apart, and corrected them likewise. That changed their energies by +0.09 eV at +3, +0.01 eV at +2 and −0.03 eV at +1. DD-RSH-CAM wasn't run in that cell, and its energies at those charges are given the same changes. Any other charge takes the change of the nearest one that was repeated.", "As the Fermi level rises through the gap, the defect's charge goes from +3 to +2, then +1, then 0. (+3/+2) lies 0.95 eV above the valence-band top and 2.72 eV below the conduction-band bottom. (+2/+1) lies 1.37 eV above the valence-band top and 2.30 eV below the conduction-band bottom. (+1/0) is shallow: no deeper state of its electron was found, and a hydrogen-like model with a calculated band mass of 0.21 free-electron masses binds it by roughly 0.026 eV. No negative state was found to be stable in the gap.", "Counting from the valence-band top, the study from r²SCAN's energies, in HSE06's gap of 2.6 eV, has (+3/+2) at 0.15 eV; (+2/+1) at 0.49 eV; (+1/0) shallow, about 0.026 eV from the conduction-band bottom by a hydrogen-like model. That puts (+3/+2) 2.46 eV and (+2/+1) 2.12 eV below HSE06's conduction-band bottom.", "At a charge of +1, it has 4 In at 2.46 to 2.71 Å and 3 O at 2.73 to 2.98 Å, where O had 4 In at 2.14 to 2.22 Å and 2 O at 2.79 to 2.82 Å, and lies 0.4 Å off the site. At a charge of +2, with one unpaired electron and 71% of the atoms' spin on one O, it has 2 O at 2.40 to 2.88 Å and 3 In at 2.47 to 2.65 Å, where O had 4 In at 2.14 to 2.22 Å and 1 O at 2.82 Å (of which 1 In is now 2.97 Å away), and lies 0.7 Å off the site. At a charge of +3, it has 1 O at 1.75 Å, where O had 4 In at 2.14 to 2.22 Å (of which 4 In are now 2.56 to 3.34 Å away), and lies 1.0 Å off the site, and one In atom has moved 0.9 Å away from the defect's site.", "In DD-RSH-CAM some of the charge is in a band at a charge of 0, so that state is left out.", "The defect's own relaxation in DD-RSH-CAM gained 0.06 eV at +3, 0.04 eV at +2 and 0.03 eV at +1.", "At a charge of +2 the defect can capture an electron from the conduction-band bottom, which frees 2.30 eV. The atoms then move, by 4.8 amu^½ Å in mass-weighted distance, and give 1.38 eV to phonons, so the emission peaks at 0.92 eV. Of that relaxation, 0.21 eV is the correction for the cell's size, mostly for the ions' polarisation beyond it. The motion and its forces are only those within the cell. By the forces that set off that motion, the phonons' mean energy is 42 meV, and so the Huang–Rhys factor is 33. That makes the band 0.57 eV wide at half its height in the cold, and 0.69 eV at 300 K. The two states' parabolas cross 0.16 eV up, which is the classical barrier to capture without light. Any error in DD-RSH-CAM's gap passes into these energies. Stiff modes rule the phonons' mean energy, so the Huang–Rhys factor is a lower bound. This hybrid's light, as it's calculated here, wasn't checked against measurement.", "The study stops at a charge of +3, though the defect may have more electrons to lose. So a level may be missing where the Fermi level is low. At a charge of −1 the extra electrons spread widely from each of the search's usual starting structures that settled in PBEsol, whose conduction band lies too low. So four distorted starting structures were relaxed again at a k-point where that band lies 1.64 eV higher. None gave a settled structure with those electrons localised in the gap. A DX centre isn't ruled out.", "These further numbers aren't settled. A state at a charge of 0 isn't counted, since some of the charge is in a band. If it is counted, then by DD-RSH-CAM's own states, at +3, +2, +1 and 0, (+1/0) lies 0.40 eV inside the conduction band. The energy of so spread an electron depends on the cell. At its one k-point, the perfect crystal's lowest empty level lies 0.96 eV above the conduction-band bottom, and the electron gains up to 0.41 eV by exchange with itself.", "A shallow level's depth isn't the hybrid's own, since the model takes the mass and permittivity that the study in r²SCAN used. In the study in r²SCAN, the last hole at a charge of +3 is bound hardly more deeply, if at all, than one that traps itself in the perfect crystal, which gains 0.34 eV with its self-interaction avoided. So it may belong or pass to the host, and that charge may not be stable. In our tests on oxides of Zn, Cd or main-group metals, DD-RSH-CAM's gap was usually wider than the measured one, in nine of them by 0.7 eV on average. So this gap may be too wide, and levels may lie nearer one edge or both than is given.", "The search can miss holes that are trapped on separate anions, and the hybrid was given a further start for them only where its notes say so, on one choice of atoms. So a state with several holes may lie lower than any here, by some tenths of an eV or more, which would move or add levels on the valence band's side."]}, "run_times": ["HSE06 single point, with a search for lower states, in our DFT code (80 atoms): 14 s on one H100.", "HSE06 relaxation, with a search for lower states, in our DFT code, 3 runs (80 atoms): 13 to 20 s each on one H200.", "HSE06 band edges of the host in our DFT code (40 atoms): 54 s on 16 vCPUs (AMD EPYC).", "HSE06 relaxation of the host's own cell in our DFT code (40 atoms): 105 s on 8 vCPUs (AMD EPYC).", "HSE06 band edges of the host in our DFT code (40 atoms): 225 s on 8 vCPUs (Intel Xeon).", "DD-RSH-CAM single point, with a search for lower states, in our DFT code, 2 runs (80 atoms): 454 to 720 s each on 8 vCPUs (AMD EPYC, Intel Xeon).", "DD-RSH-CAM relaxation, with a search for lower states, in our DFT code, 3 runs (80 atoms): 398 to 1,326 s each on 8 vCPUs (AMD EPYC).", "DD-RSH-CAM band edges of the host in our DFT code (40 atoms): 102 s on 16 vCPUs (AMD EPYC).", "DD-RSH-CAM relaxation of the host's own cell in our DFT code (40 atoms): 226 s on 8 vCPUs (Intel Xeon).", "DD-RSH-CAM band edges of the host in our DFT code (40 atoms): 318 s on 8 vCPUs (AMD EPYC).", "DD-RSH-CAM relaxation, with a search for lower states, in our DFT code, 2 runs (80 atoms): 29 to 32 s each on one H200.", "HSE06 relaxation, with a search for lower states, in our DFT code, 2 runs (80 atoms): 373 to 1,723 s each on 8 vCPUs (AMD EPYC, Intel Xeon).", "HSE06 single point, with a search for lower states, in our DFT code (80 atoms): 338 s on 8 vCPUs (Intel Xeon).", "HSE06 single point of a reference in our DFT code, 2 runs (2 to 4 atoms): 10 to 15 s each on 8 vCPUs (AMD EPYC).", "r²SCAN single point, with a search for lower states, in our DFT code, 4 runs (80 atoms): 41 to 217 s each on 8 vCPUs (AMD EPYC, Intel Xeon).", "r²SCAN single point of a reference in our DFT code, 2 runs (2 to 4 atoms): 4 to 9 s each on 8 vCPUs (AMD EPYC, Intel Xeon).", "G₀W₀ of the host in our DFT code (40 atoms): 22 s on 16 vCPUs (AMD EPYC).", "G₀W₀ of a doped supercell in our DFT code, 2 runs (80 atoms): 219 to 221 s each on 16 vCPUs (AMD EPYC)."]}